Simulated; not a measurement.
{"formula": "CuHF3", "space_group": "P2_1/c", "property": "altermagnetism and spin splitting", "method": {"name": "r²SCAN+U (U = 3 eV on Cu)", "program": "dft", "known_error": "Its classing of a given order agreed with a second analysis for all 137 antiferromagnets in our tests, so it is as sure as the calculated order and structure."}, "notes": ["The remaining notes are on the crystal's structure and ground state.", "In our tests on five chlorides and bromides, the gap in r²SCAN with a U was up to 1.5 eV too narrow. We have tested no fluoride, whose gap may be several eV too narrow.", "r²SCAN+U can choose the wrong magnetic order, or give one to a crystal that really has none."], "values": {"is_altermagnet": false, "largest_spin_moment_within_a_sphere_μB": 0.8, "best_other_order_less_best_altermagnet_meV_per_magnetic_atom": -0.5}, "structure": {"cell": {"a": 5.361, "b": 5.568, "c": 6.935, "beta": 92.93}, "sites": [["Cu", "4e", 0.1039, 0.242, 0.0958], ["H", "4e", 0.4094, 0.7321, 0.4021], ["F", "4e", 0.0926, 0.1031, 0.3469], ["F", "4e", 0.2248, 0.615, 0.4627], ["F", "4e", 0.4463, 0.1668, 0.6514]], "relaxed_in": "r²SCAN+U (U = 3 eV on Cu)", "starting_structure": "a calculated one from the Alexandria database"}, "ground_state": {"method": "r²SCAN+U", "program": "dft", "energy_above_hull_meV_per_atom": 22, "magnetic_order": "antiferromagnetic"}, "notes_on_the_results": {"notes": ["In the calculated order, spins are opposed in all of the Cu–Cu pairs at 3.18 Å and in all at 3.33 Å. The real crystal's pattern can be another.", "It isn't an altermagnet, since an inversion takes one spin's atoms to the other's, which makes the two spins' bands the same at every k-point. Of the orders that were searched, the best altermagnet lies 0.5 meV per Cu higher. That compares the best order of each sort on the structure and k-points of the search's rougher runs, and so leaves out what each gains by relaxing."]}}